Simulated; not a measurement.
{"formula": "ErSi", "space_group": "Cmcm", "property": "relaxed structure and ground state", "method": {"name": "PBE", "program": "our DFT code", "in_general": "The crystal is relaxed with density functional theory in our DFT code, a plane-wave PAW code, using PBE, a GGA functional, with spin. DFT starts from a learned potential's guess (PET-MAD or PET-OMat) where that lies near the starting structure, and from the starting structure too where the guess goes far. A few collinear magnetic orders are tried wherever a moment survives, and the relaxation keeps the starting symmetry unless such an order lowers it. All this is at 0 K, for perfectly ordered crystals, without zero-point energy, spin–orbit coupling, a Hubbard U or long-range dispersion forces.", "caveats": ["Holding 4f in the core can leave false steps in formation energy against La and Lu, which keep it in the valence. We haven't measured them in PBE. A frozen 4f shell overstates the lanthanides' contraction. In our r²SCAN tests against measured cells, insulators' volumes were typically 2% too large with Pr or Nd and 1 to 2% too small with Dy to Tm, against 0.5% too large with Y, La or Lu.", "Our PAW files hold the 4f electrons of Er in the core, as those of a trivalent ion, so its 4f moments and levels are left out unless a method treats that shell by name."]}, "notes": ["Er is calculated as trivalent, with its 4f electrons held in the core, so their moment and levels are left out. Its PAW file is pslibrary's, regenerated by Quantum ESPRESSO 7.5's atomic code with an added f projector that was set by agreement with VASP.", "Holding 4f in the core can leave false steps in formation energy against La and Lu, which keep it in the valence. We haven't measured them in PBE. A frozen 4f shell overstates the lanthanides' contraction. In our r²SCAN tests against measured cells, insulators' volumes were typically 2% too large with Pr or Nd and 1 to 2% too small with Dy to Tm, against 0.5% too large with Y, La or Lu."], "values": {"volume_Å3_per_atom": 20.99, "density_g_per_cm3": 7.73, "formation_energy_eV_per_atom": -0.824, "band_gap_eV": 0.0, "magnetic_order_without_4f_moments": "none"}, "structure": {"cell": {"a": 4.231, "b": 10.436, "c": 3.803}, "sites": [["Er", "4c", 0, 0.1405, 0.25], ["Si", "4c", 0, 0.4226, 0.25]], "relaxed_in": "PBE", "starting_structure": "a measured one from the Crystallography Open Database", "before_relaxation": {"space_group": "Cmcm", "cell": {"a": 4.195, "b": 10.353, "c": 3.779}, "sites": [["Er", "4c", 0, 0.142, 0.25], ["Si", "4c", 0, 0.413, 0.25]]}}, "measured": ["Measured at an unlisted temperature: a = 4.195 Å, b = 10.353 Å and c = 3.779 Å (Thuéry et al., Journal of Magnetism and Magnetic Materials 109, 197, 1992; COD 1528129). The relaxed volume is 2.3% larger. In the measured cell, the relaxed fractional coordinates put every atom within 0.10 Å of its measured place."], "notes_on_the_results": {"notes": ["Relaxed ErSi: space group Cmcm, 4 atoms in the primitive cell, 20.99 Å³ per atom, 7.73 g/cm³", "Neighbours: Er has 7 Si (4 at 2.92, 1 at 2.94 and 2 at 3.11 Å) and 6 Er (2 at 3.49 and 4 at 3.65 Å). Si has 2 Si at 2.49 Å (99° apart) and 7 Er (4 at 2.92, 1 at 2.94 and 2 at 3.11 Å).", "Formation energy: −0.824 eV per atom, from hcp Er (space group P6_3/mmc) and Si (space group Fd-3m).", "Magnetism: no moments. No lower state came from starting with parallel spins. Er's 4f moment is left out, since its 4f electrons are held in the core.", "Band gap (PBE): none, so it is a metal. The density of states at the Fermi level, averaged over about 0.1 eV, is 0.50 per eV per atom."]}, "run_times": {"this_calculation": ["Our DFT code, PBE single point, 4 runs (4 atoms): from 1 s (420 k-points, light settings) to 4 s (420 k-points, spin-polarised, light settings) on 4 vCPUs (AMD EPYC), summing to 11 s.", "Our DFT code, PBE relaxation (4 atoms, 448 k-points, 5 steps): 12 s on 4 vCPUs (AMD EPYC).", "Our DFT code, PBE relaxation (4 atoms, 2,600 k-points, 5 steps): 11 s on 16 vCPUs (AMD EPYC).", "Our DFT code, PBE single point with band energies (4 atoms, 576 k-points, bands at 415 k-points): 35 s on 4 vCPUs (Intel Xeon).", "Together these used 6.8 vCPU-minutes."]}}